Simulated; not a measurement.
{"formula": "AgBC4N4", "space_group": "P-43m", "property": "relaxed structure and formation energy", "method": {"name": "r²SCAN", "program": "dft", "known_error": "On compounds other than oxides and halides in our tests, it missed measured formation enthalpies by 0.06 eV per atom and volumes by 1.6% on average."}, "notes": ["A learned potential took the relaxation's first steps, and DFT finished it. No distortion of lower symmetry was looked for, except any that an order of spins or orbitals brings, so the crystal may be unstable against one.", "The hull is built from a list of measured and predicted phases of these elements, in the same method. Most of those were relaxed by a learned potential and then loosely by DFT, which in a few left the potential's cell as it was.", "In our tests the cohesive energies of 22 transition metals missed by 0.4 eV per atom on average, and a compound carries its elements' errors in proportion.", "Our list of phases has no other structure of this formula, so none was compared.", "The gap in r²SCAN is typically 20 to 30% too narrow, by our tests."], "structure": {"cell": {"a": 5.743}, "sites": [["Ag", "1a", 0, 0, 0], ["B", "1b", 0.5, 0.5, 0.5], ["C", "4e", 0.3408, 0.3408, 0.3408], ["N", "4e", 0.2252, 0.2252, 0.2252]], "relaxed_in": "r²SCAN", "before_relaxation": {"source": "a calculated one from the Materials Project", "space_group": "P-43m", "cell": {"a": 5.79}, "sites": [["Ag", "1a", 0, 0, 0], ["B", "1b", 0.5, 0.5, 0.5], ["C", "4e", 0.3417, 0.3417, 0.3417], ["N", "4e", 0.2257, 0.2257, 0.2257]]}}, "values": {"formation_energy_eV_per_atom": 0.305, "energy_above_hull_meV_per_atom": 585, "cohesive_energy_eV_per_atom": 5.56, "band_gap_eV": 4.62, "gap_is_direct": false, "least_direct_gap_eV": 4.71, "density_g_per_cm3": 1.95, "volume_Å3_per_atom": 18.94, "magnetic_order": "none", "dimensions_of_bonding": 3, "is_polar": false, "nearest_neighbours_Å": {"C–N": 1.15, "B–C": 1.58, "Ag–N": 2.24}, "neighbours": {"Ag": "4 N at 2.24 Å [AgN₄ tetrahedron]", "B": "4 C at 1.58 Å", "C": "1 N at 1.15 Å and 1 B at 1.58 Å (N–C–B 180°)", "N": "1 C at 1.15 Å and 1 Ag at 2.24 Å (C–N–Ag 180°)"}, "lowest_mixture_of_other_formulas": [{"formula": "C", "share_of_atoms": 0.4}, {"formula": "N2", "space_group": "Pa-3", "share_of_atoms": 0.3, "formation_energy_eV_per_atom": -0.016, "structure_is_from": "the Materials Project"}, {"formula": "BN", "space_group": "P6_3/mmc", "share_of_atoms": 0.2, "formation_energy_eV_per_atom": -1.379, "structure_is_from": "the Materials Project"}, {"formula": "Ag", "share_of_atoms": 0.1}], "energy_above_that_mixture_meV_per_atom": 585}, "measured": ["Measured: density 1.964 g/cm³ (cubic, X-ray density)."], "notes_on_the_results": {"notes": ["The formation energy is relative to fcc Ag, α-rhombohedral B, graphite and N₂ molecules.", "The relaxed crystal is itself among the listed phases, one from the Materials Project, and the Materials Project or the COD lists a sample in its space group.", "No moments survive from a start with parallel spins.", "The band gap is indirect, from M to a point near k = (0.19, 0.19, 0.14). The least direct gap lies at a point near k = (0.23, 0.19, 0.19). Here k is in the reciprocal axes of the conventional cell."]}, "run_times": {"relaxation_and_ground_state": ["r²SCAN single point, 2 runs (10 atoms): 4 s (256 k-points) and 14 s (54 k-points, spin-polarised) on 4 vCPUs (AMD EPYC).", "r²SCAN relaxation (10 atoms, 54 k-points, 4 steps): 13 s on 4 vCPUs (AMD EPYC).", "r²SCAN single point with band energies, 3 runs (10 atoms, 54 k-points): from 5 s (bands at 18 k-points) to 9 s (bands at 45 k-points) on 4 vCPUs (AMD EPYC), summing to 20 s.", "Together these used 3.4 vCPU-minutes."]}}